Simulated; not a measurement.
{"formula": "RbNaHfCl6", "space_group": "P-31c", "property": "band gap", "method": {"name": "HSE06, without phonons or spin–orbit coupling, but for the values that name the coupling", "program": "dft"}, "notes": ["HSE06's band edges were sought on its k-mesh, at points where the ground state's bands lie at or near their edges, and where its own levels pointed to a narrower gap. So a place that symmetry doesn't fix is usually taken from those bands, and is only rough.", "The change that spin–orbit coupling makes to the gap is from HSE06 made self-consistent with it.", "Coordinates of k are in the reciprocal axes of the conventional cell."], "structure": {"cell": {"a": 6.89, "c": 13.55}, "sites": [["Rb", "2b", 0, 0, 0], ["Na", "2c", "1/3", "2/3", 0.25], ["Hf", "2d", "2/3", "1/3", 0.25], ["Cl", "12i", 0.033, 0.3882, 0.6444]], "relaxed_in": "r²SCAN+rVV10", "starting_structure": "a calculated one from the Alexandria database"}, "values": {"band_gap_eV": 5.82, "gap_type": "indirect, but nearly direct", "valence_top_at": "near k = (0.21, 0.21, 0.32)", "conduction_bottom_at": "Γ", "least_direct_gap_eV": 5.84, "least_direct_gap_at": "Γ", "band_gap_with_spin_orbit_eV": 5.75, "gap_type_with_spin_orbit": "direct, or nearly so", "least_direct_gap_with_spin_orbit_eV": 5.75}, "ground_state": {"method": "r²SCAN+rVV10", "program": "dft", "energy_above_hull_meV_per_atom": 38, "band_gap_eV": 4.85, "band_gap_with_spin_orbit_eV": 4.77, "magnetic_order": "none"}, "notes_on_the_results": {"on_the_method": {"known_error": "In our tests on ten ionic halides to which it gave 4 to 6 eV, HSE06 was 1.1 to 2.6 eV narrower than the measured band gap."}}, "run_times": {"this_property": ["HSE06 single point with band energies, 2 runs (18 atoms, 12 k-points): 17 s (bands at 1 k-point) and 29 s (bands at 3 k-points) on 16 vCPUs (AMD EPYC).", "HSE06+SOC single point with band energies (18 atoms, 12 k-points, bands at 1 k-point): 71 s on 32 vCPUs (Intel Xeon).", "Together these used 50 vCPU-minutes."]}}